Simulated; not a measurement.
{"formula": "PdPt3S4", "space_group": "P4_2/m", "property": "Bader charges", "method": {"name": "r²SCAN, with Bader's analysis of the density", "program": "our DFT code", "known_error": "In our tests on over 100 crystals, our DFT code's and VASP's mean charges of an element differed by 0.01 e in the median, and by about 0.3 e at most, in perchlorates, where our DFT code's match a calculation with all the electrons."}, "notes": ["A Bader charge is not an oxidation state: in a salt it's usually smaller, and in an alloy it also counts how the atoms share the space.", "Our own script averages the atoms' charges, and gives any maximum of the density on a bond between two like atoms of a non-metal or metalloid to those atoms.", "The values leave out spin–orbit coupling.", "The remaining notes are on the crystal's structure and ground state.", "With spin–orbit coupling a gap in r²SCAN is usually too narrow, so it needn't be nearer the real one than the gap without."], "caution": "The crystal's structure or ground state is in some doubt; see the notes after the results.", "values": {"mean_charges_e": {"Pd": 0.4, "Pt": 0.3, "S": -0.33}, "mean_basin_volumes_Å3": {"Pd": 16.1, "Pt": 18.9, "S": 16.1}}, "structure": {"cell": {"a": 6.442, "c": 6.615}, "sites": [["Pd", "2c", 0, 0.5, 0], ["Pt", "2e", 0, 0, 0.25], ["Pt", "4j", 0.4724, 0.2565, 0], ["S", "8k", 0.1958, 0.3055, 0.2279]], "relaxed_in": "r²SCAN", "starting_structure": "a calculated one, made by putting other elements into a structure from the Materials Project or the Crystallography Open Database and relaxing it with the learned potential PET-OMat"}, "ground_state": {"method": "r²SCAN", "program": "our DFT code", "energy_above_hull_meV_per_atom": 23, "magnetic_order": "none"}, "notes_on_the_results": {"notes": ["The remaining notes are on the crystal's structure and ground state.", "In r²SCAN, a gap as narrow as this crystal's is often half the real one, or less."]}, "run_times": {"this_property": ["Our DFT code, r²SCAN single point with Bader charges (16 atoms, 128 k-points): 26 s on 4 vCPUs (AMD EPYC)."]}}